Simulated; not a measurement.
{"formula": "Na2SiAs2", "space_group": "Ibam", "property": "electric field gradients and quadrupole couplings", "method": {"name": "r²SCAN", "program": "dft", "known_error": "In our tests on 74 crystals, 83 quadrupole couplings of various elements lay typically 10% from the measured ones, and within 25% four times in five, though small ones can be far off."}, "notes": ["The gradients are for atoms at rest. Vzz is the tensor's principal value of largest size. A coupling is the size of eQVzz/h, for the isotope's tabulated quadrupole moment Q (Stone, IAEA, INDC(NDS)-0833, 2021)."], "caution": "Some of these results are doubtful; see the notes after them.", "values": {"sites": {"Na": {"Vzz_1e21_V_per_m2": 1.15, "asymmetry": 0.73, "isotope": "23Na", "quadrupole_coupling_size_MHz": 2.89, "highest_NQR_line_MHz": 1.57}, "Si": {"Vzz_1e21_V_per_m2": -0.115, "asymmetry": 0.56}, "As": {"Vzz_1e21_V_per_m2": -16.0, "asymmetry": 0.98, "isotope": "75As", "quadrupole_coupling_size_MHz": 120, "highest_NQR_line_MHz": 68.9}}}, "structure": {"cell": {"a": 6.464, "b": 11.812, "c": 6.253}, "sites": [["Na", "8j", 0.1551, 0.3598, 0], ["Si", "4a", 0, 0, 0.25], ["As", "8j", 0.1894, 0.1094, 0]], "relaxed_in": "r²SCAN", "starting_structure": "a calculated one, made by putting other elements into a structure from the Materials Project or the Crystallography Open Database and relaxing it with the learned potential PET-OMat"}, "ground_state": {"method": "r²SCAN", "program": "dft", "energy_above_hull_meV_per_atom": 0, "magnetic_order": "none"}, "notes_on_the_results": {"notes": ["By Löwdin's projections, As's p orbital along the axis of Vzz holds 1.65 electrons, and the two across it 1.22 each on average. These counts move charge from anions to cations, so they compare only between sites with like neighbours, and to about 0.03 electron. In our tests such counts followed large changes of a gradient, but not always those of about 10%.", "Where the asymmetry is near 1, Vzz's sign and axis say little.", "The remaining notes are on the crystal's structure and ground state.", "At its size, the gap in r²SCAN is typically 20 to 40% too narrow, by our tests, and can be under half the real one."]}, "run_times": {"this_property": ["r²SCAN single point with electric field gradients (10 atoms, 180 k-points): 12 s on 4 vCPUs (Intel Xeon).", "r²SCAN single point (10 atoms, 180 k-points): 20 s on 4 vCPUs (Intel Xeon).", "Together these used 2.1 vCPU-minutes."]}}